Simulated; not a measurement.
{"formula": "InSnF3", "space_group": "Cm", "property": "band gap under pressure", "method": {"name": "r²SCAN+rVV10, from cells of slightly less and more volume with the shape and atoms relaxed, at 0 K", "program": "dft", "known_error": "In our tests of r²SCAN on nine mostly stiff crystals without moments, the gap's dE/d ln V was on average 1.0 eV from the measured one and its dE/dP 7 meV per GPa, though a soft crystal's error per GPa can be many times that."}, "notes": ["Its molecules, chains or layers are only weakly bound to one another, so the modulus, and any slope per GPa, is rough.", "The slopes leave out spin–orbit coupling, which can change them.", "The remaining notes are on the crystal's structure and ground state.", "The gap of a halide in r²SCAN+rVV10 is typically 25 to 35% too narrow, by our tests."], "caution": "Some of these results are doubtful; see the notes after them.", "values": {"gap_slope_with_pressure_meV_per_GPa": -216, "gap_slope_with_log_volume_eV": 1.98, "least_direct_gap_slope_with_log_volume_eV": 0.59, "hydrostatic_bulk_modulus_GPa": 9.2}, "structure": {"cell": {"a": 8.89, "b": 4.154, "c": 6.189, "beta": 122.66}, "sites": [["In", "2a", 0, 0, 0], ["Sn", "2a", 0.4859, 0, 0.4767], ["F", "2a", 0.0701, 0, 0.64], ["F", "2a", 0.5484, 0, 0.8588], ["F", "2a", 0.7519, 0, 0.5947]], "relaxed_in": "r²SCAN+rVV10", "starting_structure": "a calculated one, made by putting other elements into a structure from the Materials Project or the Crystallography Open Database and relaxing it with the learned potential PET-OMat"}, "ground_state": {"method": "r²SCAN+rVV10", "program": "dft", "energy_above_hull_meV_per_atom": 97, "band_gap_eV": 1.99, "band_gap_with_spin_orbit_eV": 1.97, "magnetic_order": "none"}, "notes_on_the_results": {"notes": ["With 2% less and more volume (steps of 0.02 in ln V), and the shape and atoms relaxed, the pressure changes by +0.20 and −0.17 GPa, which is a bulk modulus of 9.2 GPa. Each 1% of volume changes a by 0.40%, b by 0.31% and c by 0.15%, and the angles too.", "The r²SCAN+rVV10 gap changes by −40 meV when squeezed and by +39 meV when stretched, so dE/d ln V is 1.98 eV and dE/dP is −216.4 meV per GPa.", "The least direct gap changes by −10 meV when squeezed and by +14 meV when stretched, so its dE/d ln V is 0.59 eV and its dE/dP is −64.3 meV per GPa.", "A slope of under 1 eV in the volume is within the method's error, so even its sign is unsure.", "The remaining notes are on the crystal's structure and ground state.", "The crystal's relaxation began in space group P1 with 5 atoms in the primitive cell, and ended within 0.03 Å of the higher symmetry of space group Cm."]}, "run_times": {"this_property": ["r²SCAN+rVV10 relaxation in a fixed cell, 11 runs (5 atoms, 432 k-points): from 9 s (1 step) to 19 s (5 steps) on 16 vCPUs (AMD EPYC), summing to 2.8 min.", "r²SCAN+rVV10 single point with band energies, 3 runs (5 atoms, 90 k-points, bands at 157 k-points): 12 to 14 s each on 4 vCPUs (AMD EPYC), summing to 39 s.", "Together these used 48 vCPU-minutes."]}}